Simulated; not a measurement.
{"formula": "K2AuP", "space_group": "Cmcm", "property": "point defect", "of": {"defect": "Mn on Au's site"}, "method": {"name": "r²SCAN+rVV10 supercell at one k-point, searched from several starting structures in PBEsol, corrected for its size, and set against HSE06's band edges", "program": "VASP 6.6.1, with our DFT code for the band edges and the permittivity, and pydefect 0.10.1 for the correction", "known_error": "Twenty-nine levels of Ti to Cu, nearly all in tetrahedral semiconductors, were 0.2 eV from measured ones on average, but both in gaps of over 3.5 eV were 0.8 too high; formation energies were 0.5 eV off for Schottky and Frenkel pairs, nearly all in halides, and a like calculation of neutral oxygen vacancies was 0.8 eV off."}, "notes": ["Charges from +4 to −2 were calculated, in a supercell of 48 atoms whose images lie 9.7 Å apart. There, at one mean-value k-point, away from Γ, VASP relaxed 35 defect structures with PBEsol, and then, with r²SCAN+rVV10, the best at each charge that the defect held. A relaxation stops, often at its first step in the second functional, once it is predicted to gain under 4 meV more in the first or 8 meV in the second, and that gain is counted. One that runs out of steps may have up to 50 meV left. The size correction (after Kumagai and Oba) uses a static permittivity of 7.5 to 15.5 by axis.", "Where Mn has a partly filled d or f shell, its levels are less sure, since r²SCAN misplaces such a shell.", "The remaining notes are on the crystal's structure and ground state.", "The gap in r²SCAN+rVV10 is typically 20 to 30% too narrow, by our tests."], "caution": "Some of these results are doubtful; see the notes after them.", "structure": {"cell": {"a": 9.68, "b": 7.396, "c": 6.086}, "sites": [["K", "8g", 0.1716, 0.3541, 0.25], ["Au", "4a", 0, 0, 0], ["P", "4c", 0, 0.7485, 0.25]], "relaxed_in": "r²SCAN+rVV10", "starting_structure": "a measured one from the Crystallography Open Database"}, "values": {"host_band_gap_eV": 1.49, "stable_charges": [1, 0], "transition_levels": [{"charges": "+1/0", "above_valence_band_eV": 0.73, "below_conduction_band_eV": 0.76}], "formation_energy_with_fermi_level_at_valence_band_top_eV": {"+1": 0.03, "0": 0.76, "-1": 2.86}, "formation_energy_with_fermi_level_in_mid_gap_eV": 0.76, "growth_for_these_energies": {"favours_the_defect": "most", "chemical_potentials_from_elements_at_0_K_eV": {"Mn": -0.36, "Au": -0.58}, "in_equilibrium_with": ["elemental K", "solid KMnP from the Materials Project"]}, "unpaired_electrons": {"+1": 5, "0": 4}, "capture_of_a_carrier": {"charge_before": 1, "captures": "electron", "zero_phonon_line_eV": 0.76, "relaxation_energy_eV": 0.2, "mean_phonon_energy_meV": null, "huang_rhys_factor": null, "classical_barrier_to_nonradiative_capture_eV": null, "emission_peak_if_radiative_eV": 0.56, "emission_width_at_300_K_eV": 0.24}}, "ground_state": {"method": "r²SCAN+rVV10", "program": "our DFT code", "energy_above_hull_meV_per_atom": 0, "magnetic_order": "none"}, "notes_on_the_results": {"notes": ["Aligned by the mean electrostatic potential, HSE06's valence-band top lies 0.30 eV below r²SCAN+rVV10's, and its conduction-band bottom 0.08 eV above r²SCAN+rVV10's, whose gap is 1.11 eV with the supercell's settings. These values leave out spin–orbit coupling, which narrows the ground state's gap by 0.10 eV. Unless it is said below, a deep level stays put while those edges move, so its depth changes by that edge's shift.", "At a charge of +1, with five unpaired electrons and 95% of the atoms' spin on one Mn, it has 2 P at 2.34 Å and 2 Au at 2.83 Å, where Au had 2 P at 2.40 Å. At a charge of 0, with four unpaired electrons and 96% of the atoms' spin on one Mn, it has 2 P at 2.32 Å, where Au had 2 P at 2.40 Å.", "At a charge of +1 the defect can capture an electron from the conduction-band bottom, which frees 0.76 eV. The atoms then move, by 1.7 amu^½ Å in mass-weighted distance, and give 0.20 eV to phonons, so the emission peaks at 0.56 eV. Of that relaxation, 0.13 eV is the correction for the cell's size, mostly for the ions' polarisation beyond it. The motion and its forces are only those within the cell. They relax too little within the cell for the phonons' energy to be told from noise, but by a classical estimate the band is 0.24 eV wide at half its height at 300 K. As it came, that energy is 21 meV, for a Huang–Rhys factor of 9.6, which is only for information. The two states' parabolas cross 0.39 eV up, which is the classical barrier to capture without light. Any error in HSE06's gap passes into these energies. This isn't the light of a transition within Mn's own d or f shells, which wasn't calculated. With so little relaxation the barrier can't be told from noise either. In our tests in GaN, this method's emission peaks were 0.15 to 0.9 eV too low.", "With the Fermi level at the valence-band top, the formation energy is 2.70 eV at a charge of +2 and 7.53 eV at −2. By these runs those charges are never stable, and in a larger cell the defect may not keep them.", "Elemental Mn is taken as antiferromagnetic, body-centred cubic δ-Mn. That came out below α-Mn, the real form at room temperature, in the collinear magnetic orders that we calculated.", "At a charge of −1, where it isn't stable, the last carriers may be the band's own, which only so small a cell holds near the defect. Only the nearest neighbours are listed, so longer bonds may be left out."]}, "run_times": {"this_property": ["Our DFT code, r²SCAN single point, 2 runs (8 atoms): 8 s (48 k-points) and 9 s (180 k-points) on 4 vCPUs (AMD EPYC).", "Our DFT code, r²SCAN single point with band energies, 2 runs (8 atoms, 48 k-points): 8 s (bands at 8 k-points) and 9 s (bands at 70 k-points) on 4 vCPUs (AMD EPYC).", "Our DFT code, HSE06 single point with band energies (8 atoms, 105 k-points, bands at 1 k-point): 71 s on 16 vCPUs (AMD EPYC).", "Our DFT code, r²SCAN single point with band energies (8 atoms, 105 k-points, bands at 4 k-points): 8 s on 4 vCPUs (AMD EPYC).", "Our DFT code, r²SCAN DFPT Γ-point phonons, permittivity and Born charges with their ground state (8 atoms, 5×5×5 k-mesh, further k-points of its own for the field's response): 44 s on 16 vCPUs (AMD EPYC).", "pydefect, finite-size charge corrections, 38 runs: 2 to 3 s each on 4 vCPUs, summing to 85 s.", "Its runs, timed or not, include those on the perfect crystal, and any on an element, but not those behind its hull of competing phases."]}}